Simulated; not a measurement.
{"formula": "LaMgSn2", "space_group": "I-42m", "property": "Seebeck coefficient against doping and temperature", "of": {"carriers": "electrons"}, "method": {"name": "Boltzmann equation at a constant relaxation time, on r²SCAN's bands with spin–orbit coupling", "program": "The DFT code and BoltzTraP2 26.3.1", "known_error": "In our tests on six undoped semimetals at 300 K, it had the wrong sign in four, and missed the measured coefficients by 9 to 177 μV/K. In later tests with the DFT code on ScAs and WSi₂, whose bands overlap by over 1 eV, it had the right signs, and missed their small coefficients by up to 7 μV/K. Our only test on a doped crystal whose bands overlap by over 0.1 eV in r²SCAN was Cu₃SbSe₄, which is really a semiconductor, and there it missed measured coefficients by up to 340 μV/K."}, "notes": ["BoltzTraP2 interpolated the bands from 604 k-points that symmetry leaves distinct, and misses further points near the edges by about 3 meV.", "Each mass is that of one parabolic band with as many electrons and the same conductivity or Seebeck coefficient. Those are of the electrons alone, and count the undoped crystal's own among them.", "The values without an axis are for grains of all orientations side by side.", "While one sign of carrier conducts, the coefficient depends on how the relaxation time changes with energy, and not on its length. The second set of values has scattering in proportion to the density of states, which in doped crystals missed measurements by more, nearly always falling short, and sometimes had the wrong sign. Among undoped semimetals it had the measured sign in CoSi, NbP, NbAs, TaAs and ScAs, but on r²SCAN's bands not in Fe₂VAl.", "Doping only moves the Fermi level in the static crystal's bands, which is crude at 10²¹ per cm³. Phonon drag and polarons are left out, and whether the crystal can be so doped or so heated isn't calculated."], "caution": "Some of these results are doubtful; see the notes after them.", "values": {"net_doping_per_cm3": [1e+18, 1e+19, 1e+20, 1e+21], "seebeck_coefficient_microvolt_per_K": {"300 K": [4, 3, 2, -5], "600 K": [9, 8, 7, -1], "900 K": [17, 16, 15, 7]}, "seebeck_coefficient_with_scattering_by_density_of_states_microvolt_per_K": {"300 K": [11, 11, 14, 11], "600 K": [18, 18, 20, 35], "900 K": [22, 22, 25, 43]}, "seebeck_coefficient_by_axis_microvolt_per_K": {"a": {"300 K": [5, 5, 3, -4], "600 K": [12, 12, 10, 1], "900 K": [22, 21, 20, 10]}, "c": {"300 K": [0, -1, -2, -7], "600 K": [-3, -3, -4, -9], "900 K": [0, 0, -1, -2]}}, "conductivity_over_relaxation_time_1e18_per_ohm_m_s": {"300 K": [56, 56, 56, 59], "600 K": [58, 58, 58, 59], "900 K": [61, 61, 60, 58]}, "conductivity_over_relaxation_time_by_axis_1e18_per_ohm_m_s": {"a": {"300 K": [64, 64, 63, 66], "600 K": [67, 67, 66, 66], "900 K": [70, 70, 70, 66]}, "c": {"300 K": [40, 40, 40, 45], "600 K": [41, 41, 41, 45], "900 K": [42, 42, 42, 44]}}, "undoped_seebeck_coefficient_microvolt_per_K": {"300 K": 4, "600 K": 9, "900 K": 17}, "undoped_seebeck_coefficient_with_scattering_by_density_of_states_microvolt_per_K": {"300 K": 10, "600 K": 18, "900 K": 22}, "undoped_seebeck_coefficient_by_axis_microvolt_per_K": {"a": {"300 K": 5, "600 K": 12, "900 K": 22}, "c": {"300 K": 0, "600 K": -3, "900 K": 0}}, "undoped_conductivity_over_relaxation_time_1e18_per_ohm_m_s": {"300 K": 56, "600 K": 58, "900 K": 61}, "undoped_conductivity_over_relaxation_time_by_axis_1e18_per_ohm_m_s": {"a": {"300 K": 64, "600 K": 67, "900 K": 70}, "c": {"300 K": 40, "600 K": 41, "900 K": 42}}, "undoped_carriers_of_each_sign_per_cm3": {"300 K": 3.4e+20, "600 K": 4.1e+20, "900 K": 5.1e+20}, "fermi_level_above_the_conduction_band_bottom_eV": {"300 K": [0.34, 0.34, 0.36, 0.49], "600 K": [0.34, 0.34, 0.35, 0.48], "900 K": [0.33, 0.33, 0.35, 0.46]}, "conductivity_mass_in_electron_masses": {"300 K": [0.31, 0.31, 0.33, 0.54], "600 K": [0.36, 0.36, 0.38, 0.61], "900 K": [0.46, 0.46, 0.48, 0.72]}, "seebeck_mass_in_electron_masses": {"300 K": [0.56, 0.57, 0.6, 0.59], "600 K": [0.58, 0.58, 0.59, 0.51], "900 K": [0.58, 0.58, 0.58, 0.5]}, "highest_power_factor_over_relaxation_time_1e10_W_per_m_K2_s": {"300 K": 0.14, "600 K": 0.017}, "doping_at_that_power_factor_per_cm3": {"300 K": 1e+21, "600 K": 9e+20}, "seebeck_coefficient_at_that_power_factor_microvolt_per_K": {"300 K": -5, "600 K": -2}, "overlap_of_these_bands_eV": 0.54}, "structure": {"cell": {"a": 8.374, "c": 12.535}, "sites": [["La", "4d", 0, 0.5, 0.25], ["La", "4e", 0, 0, 0.159], ["Mg", "8i", 0.1648, 0.1648, 0.3996], ["Sn", "8f", 0.3247, 0, 0], ["Sn", "8i", 0.1914, 0.1914, 0.6529]], "relaxed_in": "r²SCAN", "starting_structure": "a calculated one from the Open Quantum Materials Database"}, "ground_state": {"method": "r²SCAN", "program": "dft", "energy_above_hull_meV_per_atom": 11, "magnetic_order": "none"}, "notes_on_the_results": {"notes": ["The undoped crystal's own electrons and holes change the coefficient by 10 μV/K or more up to 10²¹ per cm³ at 300 K, up to 10²¹ at 600 K and up to 10²¹ at 900 K, and the second set's often at heavier doping and lower temperature too. Those values, of which some even have their sign reversed, hang on the overlap, and on giving electrons and holes the same relaxation time. r²SCAN can close a real gap. HSE06 gives these bands no gap.", "The bands have an overlap of 0.54 eV, against an overlap of 0.46 eV without spin–orbit coupling. A narrow gap or an overlap can change much with the method, and these results with it. r²SCAN puts empty f bands too low and filled ones too high, so these results would be unreliable if the narrow f bands of La lay near a band edge, which this calculation doesn't tell.", "Within 0.3 eV of their bottom, the conduction bands have minima at a point near k = (0.72, 0.28, 0) (4 valleys, in one spin–orbit branch) and at a point near k = (0.7, 0.27, 0) (4 valleys, in one spin–orbit branch, 0.08 eV higher). Here k is in the reciprocal axes of the conventional cell. Valleys with a barrier of under 15 meV between them count as one. Where the coupling parts the spins, a valley that is named for a point may lie beside it.", "If the real crystal has a gap, even HSE06 may leave it too narrow or closed, since the structure was relaxed without one, which can move the bonds that set it.", "The undoped values hang on the overlap, and the coefficient above all on the assumption that electrons and holes have the same relaxation time.", "The highest power factor is sought among the dopings of 10¹⁷ to 10²¹ per cm³ that give the coefficient the carriers' own sign, and leave the Fermi level within 0.5 eV of the overlap. At 300 K it is still rising at one of those limits. At 900 K there is no such doping. At 300 and 600 K its coefficient is under 100 μV/K in size, so the carriers' own conduction of heat would leave a poor thermoelectric."]}, "run_times": {"this_property": ["r²SCAN+SOC single point with band energies, 6 runs (16 atoms, 5×5×5 k-mesh): from 50 s (bands at 18 k-points) to 3.3 min (bands at 127 k-points) on 16 vCPUs (AMD EPYC), summing to 16 min.", "BoltzTraP2, band interpolation and Boltzmann transport (16 atoms, 32 bands, 604 irreducible k-points): 14 s on 4 vCPUs (AMD EPYC).", "BoltzTraP2, band interpolation and search for valleys (16 atoms, 32 bands, 604 irreducible k-points): 8 s on 4 vCPUs (AMD EPYC).", "Together these used 4.2 vCPU-hours."]}}